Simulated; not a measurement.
{"formula": "CdSiAsP", "space_group": "Cc", "property": "large polarons", "method": {"name": "r²SCAN, by Fröhlich's model and Feynman's solution of it, from the band masses, the Born charges and the vibrations at Γ", "program": "dft", "known_error": "In our tests on six simple semiconductors and halides, the electrons' coupling lay within 20% of the value that follows from measurements in five (listed by Devreese, arXiv:cond-mat/0004497) and was half of it in CuCl (whose measured phonon we took from memory), and holes, edges of d or f bands and compounds of Pb, Bi or Po weren't tested."}, "notes": ["Spin–orbit coupling is left out. Where an edge is made of the levels of As, other than s levels, it can change that carrier's mass severalfold, and the other values change with the mass.", "Masses are in electron masses, at the polar phonons' energy from each band edge, and α is the Fröhlich coupling. The model leaves out short-range forces, which can trap a carrier whatever its α.", "The remaining notes are on the crystal's structure and ground state.", "The gap in r²SCAN is typically 20 to 30% too narrow, by our tests."], "caution": "Some of these results are doubtful; see the notes after them.", "structure": {"cell": {"a": 8.217, "b": 8.213, "c": 6.694, "beta": 127.05}, "sites": [["Cd", "4a", 0, 0.1332, 0], ["Si", "4a", 0.0128, 0.38, 0.5], ["As", "4a", 0.1545, 0.1443, 0.7493], ["P", "4a", 0.1121, 0.3991, 0.251]], "relaxed_in": "r²SCAN", "starting_structure": "a calculated one from the Open Quantum Materials Database"}, "values": {"electron_frohlich_coupling": 0.237, "electron_polaron_binding_meV": 8.0, "electron_polaron_mass_m_e": 0.38, "hole_frohlich_coupling": 0.212, "hole_polaron_binding_meV": 7.1, "hole_polaron_mass_m_e": 0.28, "mean_longitudinal_polar_phonon_meV": 33}, "ground_state": {"method": "r²SCAN", "program": "dft", "energy_above_hull_meV_per_atom": 3, "magnetic_order": "none"}, "notes_on_the_results": {"notes": ["ε∞ is 10.45 and ε₀ is 13.0, and 1/ε∞ − 1/ε₀, as a mean over directions, is 0.0187. The longitudinal polar modes that screen most lie between 17 and 60 meV. One mean stands for them only roughly.", "Electrons, at Γ: the conductivity mass is 0.36, and α uses ⟨√m⟩² = 0.37. Summed over the polar modes, α is 0.24, and with a mean phonon of 34 meV the length √(ħ/2mω) is 17.5 Å. The polaron is bound by 8.0 meV, and its mass is 0.38.", "Holes, at Γ: the conductivity mass is 0.27, and α uses ⟨√m⟩² = 0.29. Summed over the polar modes, α is 0.21, and with a mean phonon of 33 meV the length √(ħ/2mω) is 20.0 Å. The polaron is bound by 7.1 meV, and its mass is 0.28. With the band's anisotropy, the coupling adds to the polaron's mass, to first order, as α = 0.25 would in a round band. By direction and band, the masses run from about 0.11 to 0.55 or more, so one mass stands for them only roughly.", "Each band within 0.12 eV of an edge is calculated out to 0.4 Å⁻¹ from it, and interpolated smoothly between the calculated directions. The conductivity mass is from the carriers' mean squared speed in those bands, by Boltzmann's weights. Their kT is set to two fifths of the phonons' energy, so that a parabolic band's current would be carried at that energy.", "For the coupling and the range of masses, a band is taken as a parabola in each direction, which understates α and the polaron's mass where it flattens further out. Where it doesn't reach the phonons' energy, the parabola is fitted where it comes nearest to that, and is rough. In the coupling, a split-off band counts by its Boltzmann factor at 300 K, or is left out if it's over 0.04 eV away and flat in some direction. A polaron's mass is the conductivity mass times the factor that Feynman's whole solution gives for the ellipsoid that best fits its band.", "With so narrow a calculated gap, ε∞ and a light band's mass can be far off, and the polarons' values with them."]}, "run_times": {"this_property": ["r²SCAN DFPT Γ-point phonons, permittivity and Born charges with their ground state (8 atoms, 128 k-points, further k-points of its own for the field's response): 90 s on 16 vCPUs (AMD EPYC).", "r²SCAN single point with band energies (8 atoms, 60 k-points, bands at 105 k-points): 31 s on 4 vCPUs (AMD EPYC).", "Together these used 26 vCPU-minutes."]}}